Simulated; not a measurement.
{"formula": "Cs2KNp3O12", "space_group": "R-3m", "property": "relaxed structure and formation energy", "method": {"name": "r²SCAN", "program": "dft", "known_error": "On compounds of Pa to Cm in our tests, with or without rVV10, it missed over 50 measured formation enthalpies by 0.07 to 0.08 eV per atom and 147 volumes by 2.2% on average."}, "notes": ["A learned potential took the relaxation's first steps, and DFT finished it. No distortion of lower symmetry was looked for, except any that an order of spins or orbitals brings, so the crystal may be unstable against one.", "The values with spin–orbit coupling rest on a further run, with no atom moved. All the others leave it out. With Pa to Cm we haven't tested the coupling's effect on the formation energy against measurement, and it can differ much between functionals and between programs.", "The hull is built from a list of measured and predicted phases of these elements, in the same method. Most of those were relaxed by a learned potential and then loosely by DFT, which in a few left the potential's cell as it was.", "In our tests the cohesive energies of Th to Cm missed by up to 1 eV per atom.", "A label such as O1 counts that element's sites, in the structure's order.", "The formation energy is relative to bcc Cs, bcc K, α-Np and O₂ molecules.", "Our list of phases has no other structure of this formula, so none was compared.", "Neptunium has no stable isotope, so this crystal is radioactive.", "Where empty 5f levels set the gap, that in r²SCAN can be far narrower than a hybrid functional's, and we haven't tested it against measurement.", "With spin–orbit coupling a gap in r²SCAN is usually too narrow, so it needn't be nearer the real one than the gap without."], "structure": {"cell": {"a": 8.043, "c": 18.172}, "sites": [["Cs", "6c", 0, 0, 0.393], ["K", "3a", 0, 0, 0], ["Np", "9d", 0.5, 0, 0.5], ["O", "18h", 0.1268, 0.8732, 0.1518], ["O", "18h", 0.147, 0.853, 0.7346]], "relaxed_in": "r²SCAN", "before_relaxation": {"source": "a calculated one from the Alexandria database", "space_group": "R-3m", "cell": {"a": 8.107, "c": 18.752}, "sites": [["Cs", "6c", 0, 0, 0.3885], ["K", "3a", 0, 0, 0], ["Np", "9d", 0.5, 0, 0.5], ["O", "18h", 0.1263, 0.8737, 0.1555], ["O", "18h", 0.151, 0.849, 0.7354]]}}, "values": {"formation_energy_eV_per_atom": -2.617, "energy_above_hull_meV_per_atom": 27, "cohesive_energy_eV_per_atom": 5.36, "band_gap_eV": 1.2, "gap_is_direct": true, "least_direct_gap_eV": 1.2, "density_g_per_cm3": 5.91, "volume_Å3_per_atom": 18.85, "magnetic_order": "none", "formation_energy_with_spin_orbit_eV_per_atom": -2.669, "band_gap_with_spin_orbit_eV": 0.78, "least_direct_gap_with_spin_orbit_eV": 0.78, "dimensions_of_bonding": 3, "is_polar": false, "nearest_neighbours_Å": {"Np–O": 1.81, "K–O": 2.87, "Cs–O": 3.09}, "neighbours": {"Cs": "9 O (3 at 3.09, 3 at 3.33 and 3 at 3.63 Å) [6 more O at 4.03 Å]", "K": "12 O (6 at 2.87 and 6 at 3.28 Å)", "Np": "6 O (2 at 1.81 and 4 at 2.12 Å, the nearest two 180° apart) [NpO₆ octahedron, uneven bonds]", "O1": "2 Np at 2.12 Å (144° apart), 1 K at 3.28 Å and 2 Cs at 3.33 and 3.63 Å", "O2": "1 Np at 1.81 Å, 1 K at 2.87 Å and 1 Cs at 3.09 Å"}, "shortest_distances_of_other_pairs_Å": {"K–Np": 3.82, "Cs–Cs": 3.89}, "lowest_mixture_of_other_formulas": [{"formula": "CsNpO4", "space_group": "P2_1/c", "share_of_atoms": 0.667, "formation_energy_eV_per_atom": -2.639, "structure_is_by_analogy": true}, {"formula": "K2Np2O7", "space_group": "Imma", "share_of_atoms": 0.306, "formation_energy_eV_per_atom": -2.895, "structure_is_from": "Alexandria"}, {"formula": "O2", "space_group": "C2/m", "share_of_atoms": 0.028, "formation_energy_eV_per_atom": -0.028, "structure_is_from": "the Materials Project"}], "energy_above_that_mixture_meV_per_atom": 27}, "notes_on_the_results": {"notes": ["Through its 6 O, Np shares corners with 4 Np (Np–O–Np 144°). That count leaves out Cs and K.", "No moments survive from a start with parallel spins.", "The band gap is direct, at the zone-boundary point k = (0, 0, 1.5). Here k is in the reciprocal axes of the conventional cell."]}, "run_times": {"relaxation_and_ground_state": ["The learned potential PET-OMat, first guess at the structure, which DFT may not use (18 atoms): 8 s on 4 vCPUs (AMD EPYC).", "r²SCAN single point, 3 runs (18 atoms): from 13 s (3×3×3 k-mesh) to 28 s (5×5×5 k-mesh) on 4 vCPUs (Intel Xeon), summing to 69 s.", "r²SCAN single point (18 atoms, 3×3×3 k-mesh, spin-polarised): 55 s on 16 vCPUs (Intel Xeon).", "r²SCAN relaxation (18 atoms, 3×3×3 k-mesh, 7 steps): 48 s on 4 vCPUs (Intel Xeon).", "r²SCAN single point with band energies (18 atoms, 3×3×3 k-mesh, bands at 43 k-points): 13 s on 16 vCPUs (Intel Xeon).", "r²SCAN single point with band energies (18 atoms, 3×3×3 k-mesh, bands at 12 k-points): 15 s on 4 vCPUs (Intel Xeon).", "r²SCAN+SOC single point with band energies, 2 runs (18 atoms, 3×3×3 k-mesh): 68 s (bands at 7 k-points) and 2.4 min (with a search for the band edges over many further k-points) on 16 vCPUs.", "Together these used 83 vCPU-minutes."]}}